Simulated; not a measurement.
{"formula": "Na2Tl3AgCl6", "space_group": "C2/m", "property": "spin–orbit splittings at the band edges", "method": {"name": "r²SCAN with spin–orbit coupling", "program": "dft", "known_error": "In our tests on 11 semiconductors with no atom heavier than tellurium, r²SCAN's split-off energies were typically 5% under the measured ones (in Carrier and Wei, arXiv:cond-mat/0403409), while its gaps are usually too narrow, and its spin splittings have had only one test against measurement (Sakano et al., arXiv:1205.3005)."}, "notes": ["The bands, and so the gap, were made self-consistent with spin–orbit coupling, with no atom moved.", "The crystal has an inversion, which with time reversal keeps every level twofold, so no band's spins are split.", "Coordinates of k are in the reciprocal axes of the conventional cell.", "The remaining notes are on the crystal's structure and ground state.", "r²SCAN+rVV10 puts Cu's and Ag's filled d levels too high, so such a compound's gap is typically 1 to 2 eV too narrow, and can close.", "With spin–orbit coupling a gap in r²SCAN+rVV10 is usually too narrow, so it needn't be nearer the real one than the gap without."], "values": {"r²SCAN_gap_without_the_coupling_eV": 2.78, "r²SCAN_gap_with_the_coupling_eV": 2.61, "valence_top_at": "zone-boundary point k = (0, 1, 0)", "conduction_bottom_at": "zone-boundary point k = (0.5, 0.5, −0.5)", "valence_spin_splitting_meV": 0, "valence_spin_splitting_coefficient_α_eV_Å": 0, "conduction_spin_splitting_meV": 0, "conduction_spin_splitting_coefficient_α_eV_Å": 0}, "structure": {"cell": {"a": 7.071, "b": 12.243, "c": 7.595, "beta": 108.09}, "sites": [["Na", "4g", 0, 0.1667, 0], ["Tl", "2c", 0, 0, 0.5], ["Tl", "4h", 0, 0.3333, 0.5], ["Ag", "2b", 0, 0.5, 0], ["Cl", "4i", 0.238, 0, 0.2094], ["Cl", "8j", 0.2353, 0.3343, 0.2086]], "relaxed_in": "r²SCAN+rVV10", "starting_structure": "a calculated one from the Alexandria database"}, "ground_state": {"method": "r²SCAN+rVV10", "program": "dft", "energy_above_hull_meV_per_atom": 40, "magnetic_order": "none"}, "notes_on_the_results": {"notes": ["Without the coupling, neither edge is a threefold level that lies clear of the other bands, so no split-off energy is given."]}, "run_times": {"this_property": ["r²SCAN single point, 2 runs (12 atoms): 17 s (32 k-points) and 27 s (135 k-points) on 4 vCPUs (Intel Xeon).", "r²SCAN single point with band energies (12 atoms, 32 k-points, bands at 78 k-points): 17 s on 16 vCPUs (Intel Xeon).", "r²SCAN single point with band energies (12 atoms, 32 k-points, bands at 30 k-points): 31 s on 4 vCPUs (Intel Xeon).", "r²SCAN+SOC single point with band energies (12 atoms, 32 k-points, with a search for the band edges over many further k-points): 24 s on 16 vCPUs (Intel Xeon).", "Together these used 16 vCPU-minutes."]}}